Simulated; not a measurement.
{"formula": "Rb2CrTiS4", "space_group": "Fddd", "property": "refractive index and optical absorption", "method": {"name": "r²SCAN+rVV10 by independent particles, moved to HSE06's gap, without excitons, local fields, phonons or spin–orbit coupling", "program": "dft", "known_error": "We have no test on magnets, and in our tests on 54 other crystals with direct gaps over 1.2 eV, it missed the refractive index measured below the gap by 3% on average."}, "notes": ["HSE06 can open a false gap in a magnetic chalcogenide, pnictide or intermetallic compound of V, Cr, Fe, Co or Ni that is really a metal, or make a real gap far too wide: in one of our tests three times the measured one.", "The onsets share the error of HSE06's gap. In our tests on 44 magnetic insulators of 3d metals, HSE06 missed the measured gap, mostly an edge of absorption, by 0.7 eV on average, and was usually too wide.", "Coordinates of k are in the reciprocal axes of the conventional cell.", "The remaining notes are on the crystal's structure and ground state.", "Without a U, the gap in r²SCAN+rVV10 of a compound with moments on an open d shell can be several times too narrow.", "r²SCAN+rVV10 can choose the wrong magnetic order, or give one to a crystal that really has none.", "r²SCAN puts the magnetic metals Cr, Fe and Co too low in energy beside many of their compounds, so this crystal's energy above the hull may be too high."], "caution": "Some of these results are doubtful; see the notes after them.", "structure": {"origin_choice": 2, "cell": {"a": 5.831, "b": 13.571, "c": 22.707}, "sites": [["Rb", "16g", 0.125, 0.125, 0.3016], ["Cr", "8a", 0.125, 0.125, 0.125], ["Ti", "8b", 0.125, 0.125, 0.625], ["S", "32h", 0.1194, 0.2747, 0.8243]], "relaxed_in": "r²SCAN+rVV10", "starting_structure": "a calculated one from the Alexandria database"}, "values": {"refractive_index_at_long_wavelengths": 2.14, "electronic_permittivity": 4.58, "refractive_index_at_589_nm": 2.21, "refractive_index_at_589_nm_by_polarisation": {"along a": 2.44, "along b": 1.97, "along c": 2.23}, "birefringence_at_long_wavelengths": 0.358, "birefringence_at_589_nm": 0.47, "abbe_number": null, "onset_of_direct_absorption_at_1_per_μm_eV": 1.74, "onset_above_band_gap_eV": 0.15, "onset_of_direct_absorption_at_10_per_μm_eV": 3.3, "direct_absorption_at_589_nm_per_μm": 7.1, "efficiency_of_an_ideal_solar_cell_0.5_μm_thick_by_direct_absorption_percent": 24.3}, "ground_state": {"method": "r²SCAN+rVV10", "program": "dft", "energy_above_hull_meV_per_atom": 79, "magnetic_order": "ferromagnetic", "kind_of_order_is_decided_in_this_method": false}, "notes_on_the_results": {"notes": ["Every transition is moved up by 1.27 eV, which makes the least direct gap 1.65 eV, as in HSE06. The band gap in HSE06 is 1.59 eV, and without phonons nothing is absorbed between the two.", "The transition across r²SCAN+rVV10's least direct gap, at a point near k = (0.37, 1, 1), is forbidden or nearly so: its Kane energy 2|p|²/m is under 0.01 eV. The first transition at that point whose mean Kane energy is 1 eV or more lies 2.74 eV higher.", "Some polarisation reaches 1 per μm at 1.71 eV, and at 1.81 eV all of them do, a spread of 0.09 eV. By axis, it is first reached at 1.71 eV along a, 1.74 eV along b and 1.81 eV along c.", "Up to 9 eV, the mean ε₂, smoothed by 0.1 eV, has peaks of 1.1 at 2.1 eV, 3.8 at 4.8 eV and 4.9 at 6.6 eV.", "Light of 589 nm lies above the direct gap, so the index there is the real part of a complex one, which we haven't tested and which can change fast with the wavelength. The mean index doesn't rise from 656 nm to 486, where it is 2.26 and 2.23, so it has no Abbe number.", "Sunlight (AM1.5G) offers 25.9 mA/cm² above the band gap of 1.59 eV, of which a film 500 nm thick on a mirror, with no reflection at its front, absorbs 20.5 by direct transitions. With only the radiative loss of a perfect absorber with that gap, a film's efficiency would be 24.3%. That is as uncertain as the absorption near the edge.", "The shift exceeds the gap that it corrects, so the strength of the absorption near the edge is uncertain. Where that absorption is strong, the index is uncertain too, even at long wavelengths. In a magnet one shift for all transitions is crude, and those within an ion's own shell, which colour many such crystals, are missing.", "The remaining notes are on the crystal's structure and ground state.", "The magnetic order is undecided, since the lowest states are too close to rank with confidence.", "The gap depends on the order: in r²SCAN+rVV10 and on the same k-points, another state, with opposed spins and no net moment, has a gap that is 0.13 eV wider."]}, "run_times": {"this_property": ["HSE06 single point with band energies (16 atoms, 24 k-points, bands at 3 k-points, spin-polarised): 65 s on 16 vCPUs (Intel Xeon).", "r²SCAN+rVV10 single point with independent-particle optics (16 atoms, 120 k-points, 172 bands, k·p interpolation between the k-points, spin-polarised): 88 s on 16 vCPUs (Intel Xeon).", "r²SCAN+rVV10 single point with independent-particle optics (16 atoms, 120 k-points, 1 k-point for the optics, 41 empty bands, spin-polarised): 86 s on 16 vCPUs (Intel Xeon).", "Together these used 64 vCPU-minutes."]}}